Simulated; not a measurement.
{"formula": "LaPt", "space_group": "Cmcm", "property": "Bader charges", "method": {"name": "r²SCAN, with Bader's analysis of the density", "program": "our DFT code", "known_error": "In our tests on over 100 crystals, our DFT code's and VASP's mean charges of an element differed by 0.01 e in the median, and by about 0.3 e at most, in perchlorates, where our DFT code's match a calculation with all the electrons."}, "notes": ["A Bader charge is not an oxidation state: in a salt it's usually smaller, and in an alloy it also counts how the atoms share the space.", "Our own script averages the atoms' charges, and gives any maximum of the density on a bond between two like atoms of a non-metal or metalloid to those atoms.", "Electrons between the atoms, as in an electride, count as an atom's unless the density has a maximum there.", "The values leave out spin–orbit coupling."], "values": {"mean_charges_e": {"La": 1.51, "Pt": -1.51}, "mean_basin_volumes_Å3": {"La": 21.7, "Pt": 28.9}}, "structure": {"cell": {"a": 3.988, "b": 11.177, "c": 4.541}, "sites": [["La", "4c", 0, 0.1352, 0.25], ["Pt", "4c", 0, 0.4081, 0.25]], "relaxed_in": "r²SCAN", "starting_structure": "a calculated one from the Materials Project"}, "ground_state": {"method": "r²SCAN", "program": "our DFT code", "energy_above_hull_meV_per_atom": 0, "magnetic_order": "none"}, "run_times": {"this_property": ["Our DFT code, r²SCAN single point with Bader charges (4 atoms, 2,112 k-points): 18 s on 4 vCPUs (AMD EPYC)."]}}